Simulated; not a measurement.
{"formula": "C14H17N3O3", "space_group": "P-1", "property": "relaxed structure and formation energy", "method": {"name": "r²SCAN+rVV10", "program": "dft", "known_error": "On molecular and organic crystals with hydrogen in our tests, none with a Hubbard U, it put 14 formation energies 0.1 eV per atom below their measured enthalpies, and made volumes 5% too small, on average. Its competing phases and elements may have used any of our builds. Put on one zero, their energies agreed within 0.13 meV per atom in nine of ten, but about one magnetic run in fifty ended in another state."}, "notes": ["The hull is built from a list of measured and predicted phases of these elements, in the same method. Most of those were relaxed by a learned potential and then loosely by DFT, which in a few left the potential's cell as it was.", "The formation energy leaves out zero-point energy, which matters with so much hydrogen.", "The cohesive energy is relative to free atoms, and not to free molecules.", "An organic compound can lie far above the hull and still keep, since its bonds change only over high barriers.", "The groups are judged by their atoms' distances, and leave out bonds to metals.", "A label such as C1 counts that element's sites, in the structure's order.", "The formation energy is relative to graphite, H₂ molecules, O₂ molecules and N₂ molecules.", "Our list of phases has no other structure of this formula, so none was compared."], "caution": "Some of these results are doubtful; see the notes after them.", "values": {"formation_energy_eV_per_atom": -0.121, "energy_above_hull_meV_per_atom": 279, "cohesive_energy_eV_per_atom": 4.73, "band_gap_eV": 1.56, "gap_is_direct": false, "least_direct_gap_eV": 1.57, "density_g_per_cm3": 1.5, "volume_Å3_per_atom": 8.26, "magnetic_order": "none", "covalent_groups_of_non_metals_per_formula_unit": {"C14H17N3O3": 1}, "dimensions_of_bonding": 0, "is_polar": false, "nearest_neighbours_Å": {"H–O": 0.98, "C–H": 1.08, "O–N": 1.23, "C–N": 1.29, "N–N": 1.37, "C–C": 1.38, "C–O": 1.41}, "neighbours": {"C1, C3, C8 and C9": "1 H at 1.08 Å and 2 C at 1.38 to 1.40 Å (C–C–C 118 to 122°)", "C2": "3 C (2 at 1.40 and 1 at 1.47 Å)", "C4": "1 N at 1.29 Å and 2 C at 1.47 and 1.50 Å", "C5": "2 C at 1.38 and 1.39 Å and 1 N at 1.47 Å", "C6": "3 H (2 at 1.09 and 1 at 1.10 Å) and 1 N at 1.46 Å", "C7": "1 O at 1.41 Å, 1 N at 1.50 Å and 2 C at 1.52 and 1.53 Å", "C10, C11, C12 and C14": "2 H at 1.09 to 1.10 Å (105 to 108° apart) and 2 C at 1.52 to 1.54 Å (C–C–C 108 to 112°)", "C13": "1 H at 1.09 Å and 3 C (1 at 1.50, 1 at 1.52 and 1 at 1.54 Å)", "H1, H2, H4, H5, H6, H7, H8, H9, H10, H11, H12, H13, H14, H15, H16 and H17": "1 C at 1.08 to 1.10 Å", "H3": "1 O at 0.98 Å, facing 1 N at 1.92 Å (O–H···N 168°)", "O1": "1 H at 0.98 Å and 1 C at 1.41 Å", "O2 and O3": "1 N at 1.23 Å", "N1": "1 N at 1.37 Å and 2 C at 1.46 and 1.50 Å", "N2": "1 C at 1.29 Å and 1 N at 1.37 Å (C–N–N 121°)", "N3": "2 O at 1.23 Å (124° apart) and 1 C at 1.47 Å"}, "lowest_mixture_of_other_formulas": [{"formula": "NH3·H2O", "space_group": "Pbca", "share_of_atoms": 0.568, "formation_energy_eV_per_atom": -0.675}, {"formula": "C", "share_of_atoms": 0.365}, {"formula": "CH4", "space_group": "I-43m", "share_of_atoms": 0.068, "formation_energy_eV_per_atom": -0.258, "structure_is_from": "the Materials Project"}], "energy_above_that_mixture_meV_per_atom": 279}, "structure": {"cell": {"a": 6.99, "b": 9.62, "c": 10.08, "alpha": 68.04, "beta": 78.22, "gamma": 79.71}, "sites": [["C", "2i", -0.0196, 0.3006, 0.4382], ["C", "2i", 0.0605, 0.0247, 0.663], ["C", "2i", 0.1329, 0.9067, 0.3469], ["C", "2i", 0.1032, 0.8837, 0.7829], ["C", "2i", 0.1683, 0.7714, 0.4575], ["C", "2i", 0.1583, 0.282, 0.8736], ["C", "2i", 0.1819, 0.6289, 0.0286], ["C", "2i", 0.1718, 0.2331, 0.4479], ["C", "2i", 0.2113, 0.0972, 0.5583], ["C", "2i", 0.2799, 0.6973, 0.1083], ["C", "2i", 0.3021, 0.6418, 0.8818], ["C", "2i", 0.3156, 0.8606, 0.0197], ["C", "2i", 0.3102, 0.8084, 0.7922], ["C", "2i", 0.4178, 0.8799, 0.8656], ["H", "2i", 0.0514, 0.594, 0.6471], ["H", "2i", 0.1228, 0.1999, 0.8332], ["H", "2i", 0.1223, 0.4236, 0.0655], ["H", "2i", 0.1595, 0.3913, 0.7873], ["H", "2i", 0.1907, 0.6877, 0.2132], ["H", "2i", 0.1759, 0.9336, 0.0166], ["H", "2i", 0.2525, 0.9597, 0.2684], ["H", "2i", 0.2354, 0.5867, 0.8284], ["H", "2i", 0.3042, 0.2458, 0.9049], ["H", "2i", 0.2898, 0.2889, 0.369], ["H", "2i", 0.3627, 0.0485, 0.5646], ["H", "2i", 0.3893, 0.82, 0.6839], ["H", "2i", 0.4041, 0.8993, 0.0738], ["H", "2i", 0.4192, 0.6271, 0.131], ["H", "2i", 0.4249, 0.9998, 0.8026], ["H", "2i", 0.4504, 0.5856, 0.8965], ["H", "2i", 0.4305, 0.175, 0.1332], ["O", "2i", 0.1627, 0.4784, 0.1186], ["O", "2i", 0.4076, 0.6003, 0.5784], ["O", "2i", 0.4958, 0.7461, 0.3583], ["N", "2i", 0.0191, 0.2933, 0.9998], ["N", "2i", 0.0423, 0.1632, 0.1166], ["N", "2i", 0.3716, 0.7007, 0.4652]], "relaxed_in": "r²SCAN+rVV10", "before_relaxation": {"source": "a measured one from the Crystallography Open Database", "space_group": "P-1", "cell": {"a": 7.333, "b": 9.772, "c": 10.344, "alpha": 67.45, "beta": 76.54, "gamma": 79.38}, "sites": [["C", "2i", 0.002, 0.2908, 0.4477], ["C", "2i", 0.0747, 0.021, 0.6688], ["C", "2i", 0.11, 0.9152, 0.3427], ["C", "2i", 0.1128, 0.8808, 0.7885], ["C", "2i", 0.1413, 0.7823, 0.4514], ["C", "2i", 0.1505, 0.2871, 0.8751], ["C", "2i", 0.1797, 0.6282, 0.0286], ["C", "2i", 0.1833, 0.2274, 0.4586], ["C", "2i", 0.2197, 0.0948, 0.5674], ["C", "2i", 0.2704, 0.6947, 0.1062], ["C", "2i", 0.2992, 0.6414, 0.8846], ["C", "2i", 0.3104, 0.8554, 0.0195], ["C", "2i", 0.3109, 0.8064, 0.797], ["C", "2i", 0.4123, 0.8743, 0.8688], ["H", "2i", 0.0234, 0.62, 0.6253], ["H", "2i", 0.1218, 0.2117, 0.8471], ["H", "2i", 0.1259, 0.4351, 0.0759], ["H", "2i", 0.1468, 0.3811, 0.7979], ["H", "2i", 0.1874, 0.691, 0.1952], ["H", "2i", 0.1923, 0.9195, 0.0158], ["H", "2i", 0.2108, 0.9619, 0.2776], ["H", "2i", 0.2427, 0.596, 0.837], ["H", "2i", 0.2742, 0.2612, 0.8994], ["H", "2i", 0.2831, 0.2742, 0.392], ["H", "2i", 0.3439, 0.054, 0.5729], ["H", "2i", 0.381, 0.818, 0.701], ["H", "2i", 0.3868, 0.8863, 0.0663], ["H", "2i", 0.3877, 0.6347, 0.1286], ["H", "2i", 0.4187, 0.9795, 0.8134], ["H", "2i", 0.4244, 0.5906, 0.8958], ["H", "2i", 0.4598, 0.1737, 0.1288], ["O", "2i", 0.1603, 0.4787, 0.1182], ["O", "2i", 0.3676, 0.614, 0.5692], ["O", "2i", 0.4614, 0.7641, 0.3589], ["N", "2i", 0.0116, 0.2981, 0.9986], ["N", "2i", 0.03, 0.166, 0.1143], ["N", "2i", 0.3374, 0.7156, 0.4611]]}}, "measured": ["Measured at an unlisted temperature: a = 7.333 Å, b = 9.772 Å, c = 10.344 Å, α = 67.45°, β = 76.54° and γ = 79.38° (Wu et al., Organic letters, 2013; COD 1512327). The relaxed volume is 7.6% smaller. In the measured cell, the relaxed fractional coordinates put the farthest atom 0.34 Å from its measured place."], "notes_on_the_results": {"notes": ["DFT reaches this structure both by itself and after a learned potential has taken the relaxation's first steps. No distortion of lower symmetry was looked for, except any that an order of spins or orbitals brings, so the crystal may be unstable against one.", "Its volume ends 8% smaller than in the measured structure from which it began. The calculation leaves out thermal and zero-point expansion.", "The strongest bonds, judged by their lengths, form separate C₁₄H₁₇O₃N₃ groups, and the shortest contact between those is H–N at 1.92 Å. Between atoms other than H it is O–N at 2.89 Å.", "No moments survive from a start with parallel spins.", "The band gap is indirect, from the zone-boundary point k = (0.5, 0.5, 0.5) to the zone-boundary point k = (0, 0.5, 0.5). The least direct gap lies at the zone-boundary point k = (0, 0.5, 0.5). Here k is in the reciprocal axes of the conventional cell.", "In our tests on crystals of molecules, so narrow a gap in r²SCAN+rVV10 was typically 25 to 40% narrower than HSE06's, which may itself be too narrow."]}, "run_times": {"relaxation_and_ground_state": ["The learned potential PET-MAD, first guess at the structure, which DFT may not use (74 atoms): 3.0 min on 4 vCPUs (AMD EPYC).", "r²SCAN+rVV10 single point, 2 runs (74 atoms, spin-polarised): 11 s (12 k-points) and 13 s (18 k-points) on 16 vCPUs (AMD EPYC).", "r²SCAN+rVV10 relaxation, 5 runs (74 atoms): from 11 s (12 k-points, 7 steps) to 28 s (12 k-points, 18 steps) on 16 vCPUs (AMD EPYC), summing to 85 s.", "r²SCAN+rVV10 single point with band energies, 2 runs (74 atoms, 18 k-points): 14 s (bands at 30 k-points) and 17 s (bands at 77 k-points) on 16 vCPUs (AMD EPYC).", "Together these used 49 vCPU-minutes."]}}